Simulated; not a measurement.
{"material": "A monolayer of CuInP₂Se₆, of CuInP₂S₆'s type, at −2% biaxial strain", "series": ["A monolayer of CuInP₂Se₆: the biaxial strain changes"], "method": "Plane-wave PAW DFT in VASP, with static nuclei and a dipole correction, for a free-standing layer. It's relaxed in r²SCAN+rVV10 at 600 eV and 6×6 k-points, and everything is relaxed again in each of r²SCAN, PBEsol and LDA. The strain is from each method's own relaxed lattice (positive is tensile), and is held. No larger cell was tried, so an antipolar or other form could lie lower. HSE06 gives single points on the r²SCAN+rVV10 structures, at 600 eV and 6×6 k-points. Levels are generalised Kohn–Sham ones, on the mesh and the lines of symmetry, or for HSE06 on its mesh and at the main method's edges and valleys. Spin–orbit coupling is left out unless it's named, and starts with spin were tried in r²SCAN+rVV10. The layer's type of structure is assumed, and it may never have been made in that form. The polar form is tested by shaking it and relaxing it again without symmetry, in one cell. A reversal is the same in every cell, on the polar form's lattice. Its path is a climbing-image elastic band without symmetry, by way of the lowest of several forms that lie midway between the polarities. Any other of those that lies under that band's top gets a band too, and the lowest top, to within 1%, is the barrier. It's tested for a lower way beside it, by its curvatures or, if it's a midway form, by a shake. HSE06's barrier is only the highest of its energies at the summits and wells of r²SCAN+rVV10's path, and not its own saddle's. Real layers switch by nuclei and moving walls, so the barrier gives no coercive field or Curie temperature. The FFT grids are set by hand, so that compared runs share them, and VASP warns wherever one is under its accurate size.", "definitions": "The cell is hexagonal, with 10 atoms. The polar shift is the height of the mobile ion (Cu or Ag) over the middle of the chalcogens' two planes. The potential's step is the electrostatic potential in the vacuum above less that below, and so is positive where the dipole points up. An electron's vacuum level is that much higher below than above. The polarisation is the dipole per area, which is ε₀ times the step. The barrier is the top of the path over the polar form, with that form's lattice held.", "known_errors": ["Against measurements, r²SCAN+rVV10's mean absolute error, as a share of their mean, is 0.4% for lattice constants (16 values; 8% in changes between like cases, with 15 of 16 the right way; mark met); 21% for polar displacements in the types of NbOI₂ and CuInP₂S₆ (8 values, mostly too low; 33% in changes between like cases, with 5 of 5 the right way; mark missed); 5% for the metals' pairing in NbOI₂'s type (3 values, mostly too high; 16% in changes between like cases, with 3 of 3 the right way; mark met); and it's right on whether one cell is polar, antipolar or centred for 17 of 17 compounds (mark met). The marks are our own, and were set beforehand. Nearly all those measurements are of bulk crystals, and some at room temperature. They don't include the lattices of SnS, SnSe, GeS or GeSe, on which the methods differ far more.", "Polarisations and barriers weren't checked against measurements. In an early sample of these monolayers, r²SCAN+rVV10's barriers differ from the RPA's by 4.6% (4 cases, mostly above, and 8% at worst). A barrier depends steeply on the lattice. Repeats with other shakes and four times the search found no lower form, and moved the relaxed barriers by up to 0.2 meV a cell in SnS, GeSe and In₂Se₃, and 2.5 meV (0.9%) in CuInP₂S₆.", "In an early sample, Quantum ESPRESSO differs from VASP by 0.1% (2 cases, mostly below, and 0.8% at worst) in the polarisation, and 3.0% (2 cases, and 47% at worst) in the barrier. Each such percentage is the sum of the differences' sizes over the sum of the values'. A later case can differ by more than the sample's worst.", "Band edges and gaps weren't checked against measurements. These methods' gaps, HSE06's included, are usually under a free layer's quasiparticle gap."], "verdict": {"r²SCAN+rVV10": "The polar form is a local minimum.", "r²SCAN": "The polar form is a local minimum.", "PBEsol": "The polar form is a local minimum.", "LDA": "The polar form is a local minimum.", "methods_agree_on_whether_it_has_a_stable_polar_form": "yes", "lower_forms": "Another form, listed below or met on the path of reversal, lies under it by at least 2 meV a cell in PBEsol and 13 meV a cell in LDA."}, "form_relaxed_from_a_polar_start": {"r²SCAN+rVV10": {"lattice_A": [6.287], "thickness_A": 3.53, "polar_shift_A": 1.257}, "r²SCAN": {"lattice_A": [6.318], "thickness_A": 3.54, "polar_shift_A": 1.327}, "PBEsol": {"lattice_A": [6.239], "thickness_A": 3.51, "polar_shift_A": 1.267}, "LDA": {"lattice_A": [6.177], "thickness_A": 3.49, "polar_shift_A": 1.282}, "r²SCAN+rVV10_bonds_A": ["In: 3 Se at 2.69, 3 Se at 2.82", "Cu: 3 Se at 2.32"], "tension_along_x_and_y_N_per_m": {"r²SCAN+rVV10": [-2.01, -2.01], "r²SCAN": [-1.92, -1.92], "PBEsol": [-1.98, -1.98], "LDA": [-2.22, -2.22]}, "polarisation_pC_per_m": {"r²SCAN+rVV10": 3.32, "r²SCAN": 3.43, "PBEsol": 2.85, "LDA": 2.87, "HSE06": 3.3}, "potential's_step_V": {"r²SCAN+rVV10": 0.375, "r²SCAN": 0.388, "PBEsol": 0.322, "LDA": 0.324, "HSE06": 0.373}, "gap_eV": {"r²SCAN+rVV10": 1.519, "r²SCAN": 1.52, "PBEsol": 1.032, "PBEsol with spin–orbit coupling": 0.968, "LDA": 0.989, "HSE06": 2.132}, "valence_and_conduction_edges_against_the_vacuum_above_eV": {"r²SCAN+rVV10": [-5.422, -3.903], "r²SCAN": [-5.457, -3.936], "PBEsol": [-5.171, -4.139], "PBEsol with spin–orbit coupling": [-5.101, -4.134], "LDA": [-5.307, -4.318], "HSE06": [-5.854, -3.722]}, "their_places": {"r²SCAN+rVV10": ["Γ", "Γ"], "PBEsol with spin–orbit coupling": ["Γ", "Γ"], "HSE06": ["Γ", "Γ"]}}, "other_forms'_energies_on_that_lattice_meV_per_cell": {"with no polar shift": {"r²SCAN+rVV10": 47.02, "r²SCAN": 99.28, "PBEsol": 4.89, "LDA": -7.93, "HSE06": 32.07}, "with the mobile ion in the middle plane, moved towards the other metal": {"r²SCAN+rVV10": 46.71, "r²SCAN": 86.76, "PBEsol": 9.09, "LDA": 5.34}, "with the mobile ion in the middle plane, moved towards the phosphorus": {"r²SCAN+rVV10": "relaxes to no shift", "r²SCAN": "relaxes to no shift", "PBEsol": "relaxes to no shift", "LDA": "relaxes to no shift"}}, "reversal_with_the_lattice_held": {"barrier_meV_per_cell": {"r²SCAN+rVV10": 59.25, "r²SCAN": 99.28, "PBEsol": 15.43, "LDA": 13.37, "HSE06": 74.49}, "deeper_well": "In PBEsol and LDA this path passes through a deeper well, out of which the climb is greater than the barrier.", "methods_agree_that_the_top_is_above_the_polar_form": "yes", "route": {"r²SCAN+rVV10": "By the form with the mobile ion in the middle plane, moved towards the other metal, with a top on each side of that.", "r²SCAN": "By the form with no polar shift, which is its top to within 0.5 meV. A band started by way of the form with the mobile ion in the middle plane, moved towards the other metal, or of any lower one that a shake of it led to, has its top at 106.4 meV.", "PBEsol": "By the form with no polar shift, with a top on each side of that. A band started by way of the form with the mobile ion in the middle plane, moved towards the other metal, or of any lower one that a shake of it led to, has its top at 29.7 meV.", "LDA": "By the form with no polar shift, with a top on each side of that. A band started by way of the form with the mobile ion in the middle plane, moved towards the other metal, or of any lower one that a shake of it led to, has its top at 28.3 meV."}, "r²SCAN+rVV10_path": {"note": "The second half is the first one's image.", "distance_over_all_atoms_A": [0.0, 0.36, 0.74, 1.05, 1.47, 1.69, 1.94], "energy_meV_per_cell": [0.0, 20.8, 40.3, 45.0, 59.2, 56.0, 46.7], "polar_shift_A": [1.26, 0.94, 0.6, 0.33, 0.03, 0.05, 0.0], "potential's_step_V": [0.38, 0.32, 0.21, 0.12, 0.01, 0.02, 0.0], "bonds_at_the_top_A": ["In: 1 Se at 2.72, 1 Se at 2.73, 1 Se at 2.75, 1 Se at 2.76, 2 Se at 2.81", "Cu: 1 Se at 2.51, 1 Se at 2.55, 2 Se at 2.57, 1 Se at 2.94, 1 Se at 3.03"], "largest_force_left_at_the_top_eV_per_A": 0.011}}, "r²SCAN+rVV10_structure_relaxed_from_a_polar_start": {"cell_A": [[5.4449, -3.1436, 0.0], [5.4449, 3.1436, 0.0], [0.0, 0.0, 18.0]], "fractional_positions": {"Cu": "0.3333 0.3333 0.5702", "In": "0.6667 0.6667 0.4852", "P": "0.0000 0.0000 0.5598; 0.0000 0.0000 0.4346", "Se": "0.9672 0.3473 0.5985; 0.6536 0.3171 0.4022; 0.6854 0.9672 0.5985; 0.0293 0.6536 0.4022; 0.3473 0.6854 0.5985; 0.3171 0.0293 0.4022"}}, "run_times": ["PBEsol single point in Quantum ESPRESSO, 2 runs (10 atoms): 267 to 297 s each on 16 vCPUs (AMD EPYC)."]}